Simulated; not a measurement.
{"formula": "Ba2SiTe4", "space_group": "P2_1/m", "property": "shifts of the vibrations at Γ with pressure", "method": {"name": "harmonic modes at Γ, from force constants by displacements in r²SCAN+rVV10, in cells with 2% less and more volume, with the shape and atoms relaxed", "program": "The DFT code, with our own scripts for the modes and their slopes", "known_error": "In our tests on 14 insulators without moments, half of 62 measured slopes, all under 10 cm⁻¹ per GPa, were met within 0.4, and nine in ten within 1.1."}, "notes": ["A Grüneisen parameter is −d ln ν/d ln V, and a slope is that times the frequency over the bulk modulus, both at zero pressure and 0 K.", "Under 50 cm⁻¹ neither a Grüneisen parameter nor a slope counts as a value, since a small error in the forces can change them much.", "In our tests, two codes' Grüneisen parameters differed by up to 0.15 for lines above 170 cm⁻¹, and mostly by up to 0.4 for those from 90 to 150, and none under 90 was compared. For a line near 90 cm⁻¹ that pressure softens fast, they were −5.9 and −4.4.", "Polar modes are taken at their transverse frequencies.", "The cell's angles change too, so the axes' changes needn't add up to the volume's.", "The values leave out spin–orbit coupling.", "The remaining notes are on the crystal's structure and ground state.", "The gap in r²SCAN+rVV10 is typically 20 to 30% too narrow, by our tests.", "With spin–orbit coupling a gap in r²SCAN+rVV10 is usually too narrow, so it needn't be nearer the real one than the gap without."], "caution": "Some of these results are doubtful; see the notes after them.", "values": {"highest_mode_slope_cm-1_per_GPa": 5.2, "highest_mode_gruneisen_parameter": 0.37, "least_gruneisen_parameter_of_modes_from_50_cm-1": 0.2, "modes": [{"frequency_cm-1": 9, "symmetry": "Au", "allowed_in": "infrared", "gruneisen_parameter": null, "slope_cm-1_per_GPa": null, "kinetic_energy_and_motion": "Te 70%, Ba 30%"}, {"frequency_cm-1": 28, "symmetry": "Bg", "allowed_in": "Raman", "gruneisen_parameter": null, "slope_cm-1_per_GPa": null, "kinetic_energy_and_motion": "Ba 52%, Te 48%"}, {"frequency_cm-1": 34, "symmetry": "Ag", "allowed_in": "Raman", "gruneisen_parameter": null, "slope_cm-1_per_GPa": null, "kinetic_energy_and_motion": "Te 55%, Ba 43%"}, {"frequency_cm-1": 39, "symmetry": "Au", "allowed_in": "infrared", "gruneisen_parameter": null, "slope_cm-1_per_GPa": null, "kinetic_energy_and_motion": "Te 97%; turns SiTe₄ groups"}, {"frequency_cm-1": 39, "symmetry": "Bg", "allowed_in": "Raman", "gruneisen_parameter": null, "slope_cm-1_per_GPa": null, "kinetic_energy_and_motion": "Te 95%"}, {"frequency_cm-1": 50, "symmetry": "Bg", "allowed_in": "Raman", "gruneisen_parameter": null, "slope_cm-1_per_GPa": null, "kinetic_energy_and_motion": "Te 78%, Ba 20%"}, {"frequency_cm-1": 52, "symmetry": "Au", "allowed_in": "infrared", "gruneisen_parameter": 2.0, "slope_cm-1_per_GPa": 3.9, "kinetic_energy_and_motion": "Ba 97%"}, {"frequency_cm-1": 53, "symmetry": "Ag", "allowed_in": "Raman", "gruneisen_parameter": 1.3, "slope_cm-1_per_GPa": 2.7, "kinetic_energy_and_motion": "Te 65%, Ba 31%; shifts SiTe₄ groups"}, {"frequency_cm-1": 57, "symmetry": "Bu", "allowed_in": "infrared", "gruneisen_parameter": 1.2, "slope_cm-1_per_GPa": 2.8, "kinetic_energy_and_motion": "Ba 68%, Te 32%"}, {"frequency_cm-1": 61, "symmetry": "Ag", "allowed_in": "Raman", "gruneisen_parameter": 1.4, "slope_cm-1_per_GPa": 3.3, "kinetic_energy_and_motion": "Te 61%, Ba 37%"}, {"frequency_cm-1": 63, "symmetry": "Bg", "allowed_in": "Raman", "gruneisen_parameter": 2.1, "slope_cm-1_per_GPa": 5.1, "kinetic_energy_and_motion": "Ba 85%"}, {"frequency_cm-1": 64, "symmetry": "Bu", "allowed_in": "infrared", "gruneisen_parameter": 1.5, "slope_cm-1_per_GPa": 3.8, "kinetic_energy_and_motion": "Te 83%, Ba 17%; turns SiTe₄ groups"}, {"frequency_cm-1": 67, "symmetry": "Ag", "allowed_in": "Raman", "gruneisen_parameter": 0.8, "slope_cm-1_per_GPa": 2.0, "kinetic_energy_and_motion": "Ba 61%, Te 39%"}, {"frequency_cm-1": 71, "symmetry": "Bg", "allowed_in": "Raman", "gruneisen_parameter": 0.8, "slope_cm-1_per_GPa": 2.2, "kinetic_energy_and_motion": "Te 83%"}, {"frequency_cm-1": 75, "symmetry": "Ag", "allowed_in": "Raman", "gruneisen_parameter": 0.7, "slope_cm-1_per_GPa": 2.1, "kinetic_energy_and_motion": "Te 72%, Ba 24%"}, {"frequency_cm-1": 79, "symmetry": "Au", "allowed_in": "infrared", "gruneisen_parameter": 0.8, "slope_cm-1_per_GPa": 2.4, "kinetic_energy_and_motion": "Te 95%; bends SiTe₄ groups"}, {"frequency_cm-1": 80, "symmetry": "Au", "allowed_in": "infrared", "gruneisen_parameter": 0.2, "slope_cm-1_per_GPa": 0.7, "kinetic_energy_and_motion": "Te 88%; bends SiTe₄ groups"}, {"frequency_cm-1": 81, "symmetry": "Bu", "allowed_in": "infrared", "gruneisen_parameter": 1.4, "slope_cm-1_per_GPa": 4.3, "kinetic_energy_and_motion": "Ba 65%, Te 33%"}, {"frequency_cm-1": 81, "symmetry": "Ag", "allowed_in": "Raman", "gruneisen_parameter": 2.4, "slope_cm-1_per_GPa": 7.5, "kinetic_energy_and_motion": "Ba 56%, Te 42%"}, {"frequency_cm-1": 84, "symmetry": "Bg", "allowed_in": "Raman", "gruneisen_parameter": 0.3, "slope_cm-1_per_GPa": 0.9, "kinetic_energy_and_motion": "Te 97%; bends SiTe₄ groups"}, {"frequency_cm-1": 85, "symmetry": "Ag", "allowed_in": "Raman", "gruneisen_parameter": 1.2, "slope_cm-1_per_GPa": 4.0, "kinetic_energy_and_motion": "Ba 65%, Te 33%"}, {"frequency_cm-1": 90, "symmetry": "Bu", "allowed_in": "infrared", "gruneisen_parameter": 1.2, "slope_cm-1_per_GPa": 4.1, "kinetic_energy_and_motion": "Te 56%, Ba 38%"}, {"frequency_cm-1": 91, "symmetry": "Au", "allowed_in": "infrared", "gruneisen_parameter": 1.3, "slope_cm-1_per_GPa": 4.6, "kinetic_energy_and_motion": "Te 73%, Ba 27%"}, {"frequency_cm-1": 92, "symmetry": "Bu", "allowed_in": "infrared", "gruneisen_parameter": 1.2, "slope_cm-1_per_GPa": 4.2, "kinetic_energy_and_motion": "Te 79%, Ba 20%; bends SiTe₄ groups"}, {"frequency_cm-1": 98, "symmetry": "Bg", "allowed_in": "Raman", "gruneisen_parameter": 1.4, "slope_cm-1_per_GPa": 5.2, "kinetic_energy_and_motion": "Te 74%, Ba 26%"}, {"frequency_cm-1": 98, "symmetry": "Bu", "allowed_in": "infrared", "gruneisen_parameter": 1.3, "slope_cm-1_per_GPa": 4.9, "kinetic_energy_and_motion": "Ba 69%, Te 29%"}, {"frequency_cm-1": 101, "symmetry": "Ag", "allowed_in": "Raman", "gruneisen_parameter": 1.0, "slope_cm-1_per_GPa": 3.8, "kinetic_energy_and_motion": "Te 60%, Ba 38%"}, {"frequency_cm-1": 113, "symmetry": "Ag", "allowed_in": "Raman", "gruneisen_parameter": 0.8, "slope_cm-1_per_GPa": 3.7, "kinetic_energy_and_motion": "Te 84%; bends SiTe₄ groups"}, {"frequency_cm-1": 116, "symmetry": "Bu", "allowed_in": "infrared", "gruneisen_parameter": 0.9, "slope_cm-1_per_GPa": 3.9, "kinetic_energy_and_motion": "Te 71%, Ba 28%; bends SiTe₄ groups"}, {"frequency_cm-1": 126, "symmetry": "Bu", "allowed_in": "infrared", "gruneisen_parameter": 0.9, "slope_cm-1_per_GPa": 4.3, "kinetic_energy_and_motion": "Te 73%, Ba 26%; bends SiTe₄ groups"}, {"frequency_cm-1": 126, "symmetry": "Ag", "allowed_in": "Raman", "gruneisen_parameter": 1.1, "slope_cm-1_per_GPa": 5.6, "kinetic_energy_and_motion": "Te 70%, Ba 29%; bends SiTe₄ groups"}, {"frequency_cm-1": 159, "symmetry": "Ag", "allowed_in": "Raman", "gruneisen_parameter": 0.7, "slope_cm-1_per_GPa": 4.5, "kinetic_energy_and_motion": "Te 99%; stretches Si–Te symmetrically"}, {"frequency_cm-1": 159, "symmetry": "Bu", "allowed_in": "infrared", "gruneisen_parameter": 0.7, "slope_cm-1_per_GPa": 4.4, "kinetic_energy_and_motion": "Te 98%; stretches Si–Te symmetrically"}, {"frequency_cm-1": 346, "symmetry": "Ag", "allowed_in": "Raman", "gruneisen_parameter": 0.37, "slope_cm-1_per_GPa": 4.9, "kinetic_energy_and_motion": "Si 89%; stretches Si–Te antisymmetrically"}, {"frequency_cm-1": 355, "symmetry": "Bu", "allowed_in": "infrared", "gruneisen_parameter": 0.5, "slope_cm-1_per_GPa": 6.8, "kinetic_energy_and_motion": "Si 90%; stretches Si–Te antisymmetrically"}, {"frequency_cm-1": 357, "symmetry": "Bg", "allowed_in": "Raman", "gruneisen_parameter": 0.41, "slope_cm-1_per_GPa": 5.6, "kinetic_energy_and_motion": "Si 88%; stretches Si–Te antisymmetrically"}, {"frequency_cm-1": 357, "symmetry": "Au", "allowed_in": "infrared", "gruneisen_parameter": 0.44, "slope_cm-1_per_GPa": 6.0, "kinetic_energy_and_motion": "Si 88%; stretches Si–Te antisymmetrically"}, {"frequency_cm-1": 361, "symmetry": "Ag", "allowed_in": "Raman", "gruneisen_parameter": 0.4, "slope_cm-1_per_GPa": 5.5, "kinetic_energy_and_motion": "Si 89%; stretches Si–Te antisymmetrically"}, {"frequency_cm-1": 363, "symmetry": "Bu", "allowed_in": "infrared", "gruneisen_parameter": 0.37, "slope_cm-1_per_GPa": 5.2, "kinetic_energy_and_motion": "Si 88%; stretches Si–Te antisymmetrically"}], "bulk_modulus_GPa": 26, "percent_change_of_axes_for_1_percent_of_volume": {"a": 0.53, "b": 0.31, "c": 0.1}}, "structure": {"cell": {"a": 7.491, "b": 7.601, "c": 9.634, "beta": 108.84}, "sites": [["Ba", "2e", 0.2176, 0.25, 0.0497], ["Ba", "2e", 0.2785, 0.25, 0.575], ["Si", "2e", 0.7911, 0.25, 0.2077], ["Te", "2e", 0.5924, 0.25, 0.3738], ["Te", "2e", 0.6257, 0.25, 0.9354], ["Te", "4f", 0.0093, 0.5076, 0.2702]], "relaxed_in": "r²SCAN+rVV10", "starting_structure": "a calculated one from the Materials Project"}, "ground_state": {"method": "r²SCAN+rVV10", "program": "dft", "energy_above_hull_meV_per_atom": 3, "magnetic_order": "none"}, "notes_on_the_results": {"notes": ["The line at 9 cm⁻¹ would turn imaginary within the range of volume, so its slope holds only close to the relaxed crystal.", "The lowest frequency is too near zero to tell whether the crystal would distort, since for such a vibration a real one under 20 cm⁻¹ can't be told from an imaginary one.", "In its harmonic spectrum, by frozen waves, a mode at Γ or on the zone's boundary is too soft, beside the calculation's noise, to be sure of its frequency or that it's real.", "The remaining notes are on the crystal's structure and ground state.", "Learned potentials relaxed some other structures of this formula and put them higher, and DFT didn't calculate them, so one may still be lower."]}, "run_times": {"this_property": ["r²SCAN+rVV10 relaxation in a fixed cell, 9 runs (14 atoms, 72 k-points): from 14 s (1 step) to 54 s (5 steps) on 16 vCPUs (AMD EPYC), summing to 3.9 min.", "r²SCAN+rVV10 finite-difference Γ-point phonons with their ground state, 4 runs (14 atoms): from 4.0 min (54 k-points) to 10 min (180 k-points) on 16 vCPUs (AMD EPYC), summing to 31 min.", "Together these used 9.4 vCPU-hours."]}}